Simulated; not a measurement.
{"formula": "Nb3Ge", "space_group": "Pm-3n", "property": "dilute substitutional solute", "of": {"solute": "S"}, "method": {"name": "r²SCAN supercell, relaxed in a fixed cell and corrected for its strain", "program": "dft", "known_error": "In pure non-magnetic metals, plain r²SCAN missed 22 measured heats of solution by 0.13 eV on average and up to 0.5, 32 changes of volume by 0.6 Å³ and up to 3.8, with transition metals' the worst, and 18 bindings with a vacancy by 0.07 eV and up to 0.2, and all three heats at saturation were 0.3 to 0.7 eV too high; no compound was checked; no magnet was checked in this functional."}, "notes": ["One atom of S took the place of one of Ge or Nb in a ferromagnetic supercell of 64 atoms that repeats every 10.3 Å, and the atoms were relaxed in the fixed cell. Each of two unlike sites was calculated.", "The remaining notes are on the crystal's structure and ground state.", "A real form can lie above another if it is made at high pressure or temperature. DFT can also misrank two forms, as r²SCAN puts rutile above anatase, and hcp Co above bcc."], "caution": "Some of these results are doubtful; see the notes after them.", "values": {"replaces": "Ge", "heat_of_solution_from_its_element_eV": -1.31, "chemical_potential_of_the_replaced_atom_for_that_heat_from_its_element_eV": -1.53, "heat_of_solution_at_saturation_eV": 1.16, "change_of_volume_Å3_per_solute_atom": -3.9}, "structure": {"cell": {"a": 5.147}, "sites": [["Nb", "6c", 0.25, 0, 0.5], ["Ge", "2a", 0, 0, 0]], "relaxed_in": "r²SCAN", "starting_structure": "a calculated one from the Materials Project"}, "ground_state": {"method": "r²SCAN", "program": "dft", "energy_above_hull_meV_per_atom": 50, "magnetic_order": "ferromagnetic", "kind_of_order_is_decided_in_this_method": false}, "notes_on_the_results": {"notes": ["Its heat of solution on Ge is −1.31 eV, counted from orthorhombic S₈ (space group Fddd), so dissolving it gives off heat. By these energies the host lies above a mixture of other phases, and so can't grow in equilibrium. The conditions that those would set stand in for its growth, with a chemical potential, counted from the element at 0 K, of −1.53 eV for Ge. The heat would be −0.62 eV on Nb. At saturation the heat on Ge is 1.16 eV, with chemical potentials, counted from the elements at 0 K, of −2.48 eV for S and −1.53 eV for Ge, in equilibrium with elemental Nb, solid Nb₂Ge from Alexandria and solid Nb₇S from our own calculations. That heat depends on how stable solid Nb₂Ge and solid Nb₇S really are, for which only a predicted structure was used. The higher the heat at saturation, the less dissolves. The host lies 50 meV per atom above its competing phases of other formulas, and is taken as level with them for the chemical potentials, which is a convention: setting them by the host and some of those phases could move a heat by many times that much.", "With the S on Ge, relaxing moves the nearest atoms: 12 Nb by 0.02 Å inwards. The S stays on the site, and as nearest neighbours has 12 Nb at 2.85 Å. By the cell's stress and the host's bulk modulus, each atom of S would shrink the crystal by 3.9 Å³, or 23% of a mean atom's volume. This state has no moments, and no run started with one on the solute.", "On Nb the S would change the volume by −0.1 Å³, ends 0.75 Å off the site, and has 6 Nb at 2.50 to 2.78 Å and 1 Ge at 2.62 Å.", "No site between the atoms was calculated. Each cell was relaxed again after the S had been pushed 0.3 Å off its place, so that no symmetry could hold it. That lowered the cell's energy by 0.54 eV for the lone S on Nb, and the results above are for that form. A lower form may still have been missed. Zero-point motion and the entropy of vibrations are left out.", "The remaining notes are on the crystal's structure and ground state.", "Another structure of this formula, one from the Materials Project in space group P4_2/n, lies 42 meV per atom below the crystal.", "The magnetic order is undecided, since the lowest states are too close to rank with confidence. DFT often gives a metal weak moments that the real one lacks, so this one's may not be real."]}, "run_times": {"this_property": ["Choice of a supercell: 3 s on 16 vCPUs (AMD EPYC).", "r²SCAN single point, 2 runs (8 atoms, 1,024 k-points, spin-polarised): 19 to 21 s each on 4 vCPUs (AMD EPYC).", "r²SCAN single point, 4 runs (8 atoms, 1,024 k-points, spin-polarised): 31 to 42 s each on 4 vCPUs (AMD EPYC), summing to 2.3 min.", "r²SCAN single point, 3 runs (64 atoms, 128 k-points): 62 s to 5.8 min each on 16 vCPUs (AMD EPYC), summing to 9.4 min.", "r²SCAN relaxation in a fixed cell, 12 runs (64 atoms, 3×3×3 k-mesh): from 45 s (spin-polarised, 3 steps) to 7.2 min (spin-polarised, 5 steps) on 16 vCPUs (AMD EPYC), summing to 32 min.", "Together these used 11 vCPU-hours.", "Its runs, timed or not, include those on the perfect crystal, but not any shared ones behind its elements' energies and its competing phases."]}}